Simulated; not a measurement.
{"formula": "CaPb4S5", "space_group": "Immm", "property": "effective masses", "method": {"name": "r²SCAN+rVV10 without spin–orbit coupling or phonons, as the bare bands' conductivity masses, averaged over each edge's carriers at 300 K", "program": "The DFT code and BoltzTraP2 26.3.1"}, "notes": ["A carrier's mass is the harmonic mean over directions.", "The distance to the next band is the least at one k-point, among the states within 0.1 eV of the edge.", "Spin–orbit coupling on its heavy atoms can change the masses markedly.", "Coordinates of k are in the reciprocal axes of the conventional cell.", "The remaining notes are on the crystal's structure and ground state.", "Without spin–orbit coupling, the gap in r²SCAN+rVV10 of a compound of Pb, Bi or Po can be far wider than the real one, as it is in PbTe and Bi₂Te₃.", "With spin–orbit coupling a gap in r²SCAN+rVV10 is usually too narrow, so it needn't be nearer the real one than the gap without."], "caution": "Some of these results are doubtful; see the notes after them.", "structure": {"cell": {"a": 4.157, "b": 5.898, "c": 20.915}, "sites": [["Ca", "2a", 0, 0, 0], ["Pb", "4i", 0, 0, 0.1986], ["Pb", "4i", 0, 0, 0.4009], ["S", "2d", 0.5, 0, 0.5], ["S", "4j", 0.5, 0, 0.0935], ["S", "4j", 0.5, 0, 0.2983]], "relaxed_in": "r²SCAN+rVV10", "starting_structure": "a calculated one from the Alexandria database"}, "values": {"electron_mass_mₑ": 0.31, "electron_masses_by_direction_mₑ": {"along b": 0.22, "along c": 0.36, "along a": 0.43}, "electron_density_of_states_mass_mₑ": 0.52, "effective_density_of_conduction_states_at_300_K_per_cm3": 9.4e+18, "conduction_bottom_at": "zone-boundary point k = (0.5, 0.5, 0)", "distance_to_the_next_conduction_band_eV": 0.38, "hole_mass_mₑ": 0.25, "hole_masses_by_direction_mₑ": {"along b": 0.2, "along a": 0.23, "along c": 0.4}, "hole_density_of_states_mass_mₑ": 0.39, "effective_density_of_valence_states_at_300_K_per_cm3": 6.2e+18, "valence_top_at": "near k = (0, 0.46, 0)", "distance_to_the_next_valence_band_eV": 0.41}, "ground_state": {"method": "r²SCAN+rVV10", "program": "dft", "energy_above_hull_meV_per_atom": 10, "magnetic_order": "none"}, "notes_on_the_results": {"on_the_method": {"known_error": "Spin–orbit coupling takes much of this crystal's gap, so these masses can be far off, which our tests don't cover."}}, "run_times": {"this_property": ["r²SCAN+rVV10 single point with band energies (10 atoms, 40 k-points, bands at 48 k-points): 27 s on 4 vCPUs (Intel Xeon).", "r²SCAN+rVV10 single point with band energies, 5 runs (10 atoms, 40 k-points): from 11 s (bands at 152 k-points) to 31 s (bands at 320 k-points) on 16 vCPUs (Intel Xeon), summing to 88 s.", "BoltzTraP2, band interpolation and Boltzmann transport (10 atoms, 4 bands, 633 irreducible k-points): 32 s on 4 vCPUs (AMD EPYC).", "Together these used 27 vCPU-minutes."]}}